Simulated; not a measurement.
{"formula": "MgIn2SnO6", "space_group": "R3", "property": "large polarons", "method": {"name": "r²SCAN, by Fröhlich's model and Feynman's solution of it, from the band masses, the Born charges and the vibrations at Γ", "program": "dft", "known_error": "In our tests on six simple semiconductors and halides, the electrons' coupling lay within 20% of the value that follows from measurements in five (listed by Devreese, arXiv:cond-mat/0004497) and was half of it in CuCl (whose measured phonon we took from memory), and holes, edges of d or f bands and compounds of Pb, Bi or Po weren't tested."}, "notes": ["Spin–orbit coupling is left out. Where an edge is made of the levels of In or Sn, other than s levels, it can change that carrier's mass severalfold, and the other values change with the mass.", "Masses are in electron masses, at the polar phonons' energy from each band edge, and α is the Fröhlich coupling. The model leaves out short-range forces, which can trap a carrier whatever its α.", "Here k is in the reciprocal vectors of the cell that is given.", "The remaining notes are on the crystal's structure and ground state.", "The gap in r²SCAN is typically 20 to 30% too narrow, by our tests."], "caution": "Some of these results are doubtful; see the notes after them.", "values": {"electron_frohlich_coupling": 1.11, "electron_polaron_binding_meV": 80, "electron_polaron_mass_m_e": 0.31, "hole_frohlich_coupling": null, "hole_polaron_binding_meV": null, "hole_polaron_mass_m_e": null, "mean_longitudinal_polar_phonon_meV": 72}, "structure": {"cell": {"a": 5.382, "c": 14.298}, "sites": [["Mg", "3a", 0, 0, 0], ["In", "3a", 0, 0, 0.2148], ["In", "3a", 0, 0, 0.7151], ["Sn", "3a", 0, 0, 0.5041], ["O", "9b", 0.0169, 0.7134, 0.6021], ["O", "9b", 0.0214, 0.3772, 0.7702]], "relaxed_in": "r²SCAN", "starting_structure": "a calculated one from the Alexandria database"}, "ground_state": {"method": "r²SCAN", "program": "dft", "energy_above_hull_meV_per_atom": 19, "magnetic_order": "none"}, "notes_on_the_results": {"notes": ["ε∞ is 4.02 and ε₀ is 11.2, and 1/ε∞ − 1/ε₀, as a mean over directions, is 0.159. The longitudinal polar modes that screen most lie between 45 and 82 meV.", "Electrons, at Γ: the conductivity mass is 0.25, and α uses ⟨√m⟩² = 0.25. Summed over the polar modes, α is 1.11, and with a mean phonon of 72 meV the length √(ħ/2mω) is 14.6 Å. The polaron is bound by 80.4 meV, and its mass is 0.31.", "Holes, at a point near k = (0.34, −0.13, 0.19): the conductivity mass is 2.1, and α uses ⟨√m⟩² = 2.8. Summed over the polar modes, α is 3.70, and with a mean phonon of 72 meV the length √(ħ/2mω) is 4.4 Å. The polaron is bound by 279 meV, and its mass is 5.8. With the band's anisotropy, the coupling is taken to add to the polaron's mass as α = 4.27 would in a round band. By direction and band, the masses run from about 1.1 to 8.6 or more, so one mass stands for them only roughly. So heavy a carrier, with so short a length, may really be a small polaron, which this model doesn't describe. None of these numbers for the holes counts as a value, since in r²SCAN another valley at a point near k = (0, 0, 0.44), or a flat stretch of the band, lies within 0.05 eV of their edge, and the model leaves that out."]}, "run_times": {"this_property": ["r²SCAN DFPT Γ-point phonons, permittivity and Born charges with their ground state (10 atoms, 5×5×5 k-mesh, further k-points of its own for the field's response): 22 s on 16 vCPUs (AMD EPYC).", "r²SCAN single point with band energies, 5 runs (10 atoms, 98 k-points): from 7 s (bands at 14 k-points) to 12 s (bands at 77 k-points) on 4 vCPUs (AMD EPYC), summing to 47 s.", "r²SCAN single point with band energies (10 atoms, 98 k-points, bands at 393 k-points): 16 s on 16 vCPUs (AMD EPYC).", "Together these used 13 vCPU-minutes."]}}